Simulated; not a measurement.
{"formula": "LaNbO4", "space_group": "C2/c", "property": "point defect", "of": {"defect": "La vacancy"}, "method": {"name": "r²SCAN supercell at one k-point, searched from several starting structures in PBEsol, corrected for its size, and set against HSE06's band edges", "program": "VASP 6.6.1, with our DFT code for the band edges and the permittivity, our DFT code for the search for higher spins, and pydefect 0.10.1 for the correction", "known_error": "This sort of defect wasn't checked systematically, but donors' levels deeper than 0.1 eV were 0.4 eV from measured ones on average, and anion vacancies' 0.6 eV; formation energies were 0.5 eV off for Schottky and Frenkel pairs, nearly all in halides, and a like calculation of neutral oxygen vacancies was 0.8 eV off."}, "notes": ["Charges from +3 to −3 were calculated, in a supercell of 60 atoms whose images lie 10.3 Å apart. There, at one mean-value k-point, away from Γ, VASP relaxed 52 defect structures with PBEsol, and then, with r²SCAN, the best at each charge that the defect held. A relaxation stops, often at its first step in the second functional, once it is predicted to gain under 4 meV more in the first or 8 meV in the second, and that gain is counted. One that runs out of steps may have up to 50 meV left. The size correction (after Kumagai and Oba) uses a static permittivity of 14 to 41 by axis.", "The remaining notes are on the crystal's structure and ground state.", "In a wide-gap oxide of Ti, V, Nb, Ta, Mo or W, the gap in r²SCAN is typically 0 to 15% below the measured edge of absorption, by our tests."], "caution": "Some of these results are doubtful; see the notes after them.", "values": {"host_band_gap_eV": 5.37, "stable_charges": null, "transition_levels": [{"charges": "+3/+2", "above_valence_band_eV": 0.8, "below_conduction_band_eV": 4.56}, {"charges": "+2/-3", "above_valence_band_eV": null, "below_conduction_band_eV": null}], "formation_energy_with_fermi_level_at_valence_band_top_eV": {"+3": null, "+2": null, "+1": 4.89, "-1": 7.39, "-3": 9.96}, "formation_energy_with_fermi_level_in_mid_gap_eV": 1.91, "growth_for_these_energies": {"favours_the_defect": "most", "chemical_potentials_from_elements_at_0_K_eV": {"La": -8.76}, "in_equilibrium_with": ["O₂ gas at 1000 K and 1 bar", "solid LaNb₃O₉ from Alexandria"]}, "opposite_growth": {"chemical_potentials_from_elements_at_0_K_eV": {"La": -2.95}, "in_equilibrium_with": ["solid La₃NbO₇ from the Materials Project", "solid LaNb₃O₆ from our own calculations"], "adds_to_formation_energy_eV": 5.81}, "unpaired_electrons": {"+3": null, "+2": 1, "-3": 0}}, "structure": {"cell": {"a": 7.401, "b": 11.563, "c": 5.241, "beta": 131.53}, "sites": [["La", "4e", 0, 0.1287, 0.25], ["Nb", "4e", 0, 0.6069, 0.25], ["O", "8f", 0.1497, 0.2949, 0.6602], ["O", "8f", 0.2386, 0.4665, 0.179]], "relaxed_in": "r²SCAN", "starting_structure": "a measured one from the Crystallography Open Database"}, "ground_state": {"method": "r²SCAN", "program": "our DFT code", "energy_above_hull_meV_per_atom": 0, "magnetic_order": "none"}, "notes_on_the_results": {"notes": ["Aligned by the mean electrostatic potential, HSE06's valence-band top lies 0.69 eV below r²SCAN's, and its conduction-band bottom 0.39 eV above r²SCAN's, whose gap is 4.29 eV with the supercell's settings. Unless it is said below, a deep level stays put while those edges move, so its depth changes by that edge's shift.", "At a charge of −3, its 8 nearest O (at first 2.47 to 2.54 Å away) move about 0.15 Å outwards. At a charge of +2, with one unpaired electron and 69% of the atoms' spin on two O, one O atom nearby moves 2.8 Å, into the empty site, and then has 2 O at 1.37 Å. At a charge of +3, with two unpaired electrons and 58% of the atoms' spin on two O, one O atom nearby moves 2.8 Å, into the empty site, and then has 2 O at 1.36 Å.", "At a charge of −1 it or the atoms near it can rearrange, but the best such structure that was found misses being stable by 0.00 eV where it comes nearest: one O atom nearby moves 1.1 Å, and then has 1 O at 1.50 Å.", "Where a closed shell's last filled and first empty orbitals lay close in energy and were at least partly localised, our DFT code relaxed it in r²SCAN both without spin and as a triplet. For the charge of +3, where they lay 0.31 eV apart, the triplet was then relaxed in VASP too, and there it lies 0.40 eV lower than the closed shell, and so takes its place. No state with opposed spins and no net moment was sought.", "At a charge of +1 at least one starting structure didn't settle, or rearranged the whole cell, and is left out. At a charge of −1 or above, the vacancy's holes can bond the anions around it in many ways. So further starting structures brought those anions together, or moved one towards the empty site. The most promising new structures, if any, were also relaxed in r²SCAN, and count where it finds them clearly lower. A still lower one isn't ruled out.", "This method gives each carrier all of its band edge's move from r²SCAN to HSE06, or none of it, though a carrier may really take a part. Carriers that several atoms near the defect share are given none, which may leave the calculated state too low at a charge of +3 and +2. That leaves the list of stable charges and the level (+2/−3) unsettled.", "Where this defect's charge is +3, +2 or +1, an atom has left its site, or a carrier lies some way off, so the defect has no clear centre. The size correction's point charge is then put at whichever of several places, among the defect's parts, makes the correction largest. One point charge describes so extended a defect only roughly, so those energies and their levels are less sure.", "A separate search, for the crystal's neutral vacancies, which our DFT code relaxed from a learned potential's guesses, found this defect lower, with a formation energy at the valence-band top of 5.58 eV at a charge of 0. So which charges are stable isn't settled, nor is any level or energy that this undercuts. With the Fermi level at the valence-band top, Nb on La's site and a distant vacancy of Nb together seem to cost less, so there this vacancy may turn into such a pair.", "These numbers aren't settled, and are only for information. The charges that came out stable are +3, +2 and −3. With the Fermi level at the valence-band top, the formation energy came out at 6.30 eV at a charge of 0.", "With the Fermi level at the valence-band top, the formation energy is 8.73 eV at a charge of −2. By these runs that charge is never stable.", "O₂ is taken as no richer than at 1000 K and 1 bar, and all else is at 0 K. With the Fermi level less than 2.05 eV below the conduction-band bottom its energy is below zero, so it would form until it had pushed the Fermi level back.", "The size correction reaches 2.1 eV, so the energy at a charge of −3 is less sure. Each charge's spin was chosen at a k-point that splits degenerate levels, and in PBEsol unless another came close there or a triplet was run as above, so a higher one may be the true one. Only the nearest neighbours are listed, so longer bonds may be left out. In such a compound of Nb, HSE06's gap may be too wide as well as too narrow, and the levels' depths err with it. The edges' error also passes into the formation energies of charged states, and of those with a shallow or localised carrier.", "Separate calculations, on this crystal or similar ones, suggest that, at a charge of +3, the vacancy may have a lower structure than this search found. So the values that this is estimated to change most aren't given, and others may be off by some tenths of an eV. The other values and notes are for the structures that were found, which may persist behind a barrier that wasn't calculated.", "At one or more charges, the potentials at the distant atoms, on which the correction for the supercell's size is aligned, disagree among themselves. So that correction is unusually uncertain there, and the values that it's likeliest to spoil aren't given."]}, "run_times": {"this_property": ["Our DFT code, r²SCAN single point (12 atoms, 60 k-points): 9 s on 4 vCPUs (AMD EPYC).", "Our DFT code, HSE06 single point with band energies (12 atoms, 32 k-points, bands at 6 k-points): 83 s on 16 vCPUs (AMD EPYC).", "Our DFT code, r²SCAN single point with band energies (12 atoms, 128 k-points, bands at 4 k-points): 12 s on 4 vCPUs (AMD EPYC).", "Our DFT code, r²SCAN DFPT Γ-point phonons, permittivity and Born charges with their ground state (12 atoms, 60 k-points, further k-points of its own for the field's response): 13 s on 16 vCPUs (AMD EPYC).", "Our DFT code, r²SCAN DFPT Γ-point phonons with their ground state (12 atoms, 224 k-points): 48 s on 16 vCPUs (Intel Xeon).", "pydefect, finite-size charge corrections, 70 runs: 2 to 4 s each on 4 vCPUs, summing to 3.0 min.", "Our DFT code, r²SCAN relaxation of a supercell's atoms, to compare its spins, 2 runs (59 atoms, 1 k-point, 6 steps): 4.8 min and 8.1 min (spin-polarised) on 4 vCPUs (Intel Xeon).", "Its runs, timed or not, include those on the perfect crystal, and any on an element, but not those behind its hull of competing phases."]}}